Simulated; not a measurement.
{"formula": "RbCuSbCl5", "space_group": "C2/c", "property": "Mössbauer parameters", "of": {"nucleus": "121Sb"}, "method": {"name": "r²SCAN+rVV10", "program": "dft", "known_error": "In our tests its isomer shifts missed 16 measured ones by 0.5 mm/s on average, and its quadrupole couplings missed 83 measured ones of various elements, three of them Sb's, by 10% in the median."}, "notes": ["The parameters are for atoms at rest. Velocities are for the γ ray of 37.13 keV. The coupling is eQVzz, for the ground level's tabulated quadrupole moment Q of −543 mb (Stone, IAEA, INDC(NDS)-0833, 2021).", "The isomer shift is against InSb, from the density at the nucleus by a straight line that is fitted to the measured shifts of 16 sites. In our tests that line put InSb itself at +0.47 mm/s, and not at zero. How well it ranks similar crystals hasn't been tested.", "Spin–orbit coupling is left out, which can move the gradients at and beside Sb. In our tests it moved some heavy elements' by next to nothing, and Bi's in Bi₂Se₃ by over half.", "The remaining notes are on the crystal's structure and ground state.", "r²SCAN binds monovalent Cu in halides too weakly against divalent Cu and the metal, by 0.3 to 0.5 eV for each Cu atom in our tests against measurement. So it makes the real CuCl, CuBr and CuI unstable, and halides with less Cu too stable.", "r²SCAN+rVV10 puts Cu's and Ag's filled d levels too high, so such a compound's gap is typically 1 to 2 eV too narrow, and can close.", "With spin–orbit coupling a gap in r²SCAN+rVV10 is usually too narrow, so it needn't be nearer the real one than the gap without."], "structure": {"cell": {"a": 8.622, "b": 11.656, "c": 9.786, "beta": 111.67}, "sites": [["Rb", "4e", 0, 0.358, 0.25], ["Cu", "4e", 0, 0.6925, 0.25], ["Sb", "4a", 0, 0, 0], ["Cl", "4e", 0, 0.0828, 0.25], ["Cl", "8f", 0.1118, 0.208, 0.608], ["Cl", "8f", 0.1889, 0.4206, 0.9345]], "relaxed_in": "r²SCAN+rVV10", "starting_structure": "a calculated one from the Alexandria database"}, "values": {"sites": {"Sb": {"isomer_shift_mm_per_s": -10.34, "quadrupole_coupling_mm_per_s": -3.32, "Vzz_1e21_V_per_m2": 7.58, "asymmetry": 0.24, "Vzz_axis": "at 20° to its shortest bond (to Cl)"}}}, "ground_state": {"method": "r²SCAN+rVV10", "program": "dft", "energy_above_hull_meV_per_atom": 56, "magnetic_order": "none"}, "notes_on_the_results": {"notes": ["By Löwdin's projections, Sb's valence shell holds 1.95 s and 1.95 p electrons, of which the p orbital along the axis of Vzz holds 0.62 electrons, and the two across it 0.67 each on average. These counts move charge from anions to cations, so they compare only between sites with like neighbours, and to about 0.03 electron. In our tests an imbalance of under 0.2 electron followed the gradient poorly. In a few test crystals an s electron was worth about −19 mm/s of shift, and a p electron +1."]}, "run_times": {"this_property": ["r²SCAN+rVV10 single point with electric field gradients (16 atoms, 100 k-points): 15 s on 16 vCPUs (Intel Xeon).", "r²SCAN+rVV10 single point (16 atoms, 100 k-points): 17 s on 16 vCPUs (Intel Xeon).", "Together these used 8.5 vCPU-minutes."]}}